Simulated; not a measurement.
{"formula": "BaTe3", "space_group": "P-42_1m", "property": "point defect", "of": {"defect": "Sb on Te's site", "site": ["Te", "2c", 0, 0.5, 0.1175]}, "method": {"name": "r²SCAN+rVV10 supercell at one k-point, searched from several starting structures in PBEsol, corrected for its size, and set against HSE06's band edges", "program": "VASP 6.6.1, with our DFT code for the band edges and the permittivity, and pydefect 0.10.1 for the correction", "known_error": "Twenty-four acceptors' levels were 0.26 eV from measured ones on average, and mostly too deep; formation energies were 0.5 eV off for Schottky and Frenkel pairs, nearly all in halides, and a like calculation of neutral oxygen vacancies was 0.8 eV off."}, "notes": ["Only the nearest neighbours are listed, so longer bonds may be left out.", "The remaining notes are on the crystal's structure and ground state.", "Without spin–orbit coupling, a narrow gap in r²SCAN+rVV10 of a compound of Sb, Te, Hg or Tl can be too wide as well as too narrow."], "caution": "Some of these results are doubtful; see the notes after them.", "structure": {"cell": {"a": 7.967, "c": 4.415}, "sites": [["Ba", "2a", 0, 0, 0], ["Te", "2c", 0, 0.5, 0.1175], ["Te", "4e", 0.2001, 0.7001, 0.4961]], "relaxed_in": "r²SCAN+rVV10", "starting_structure": "a calculated one from the Materials Project"}, "values": {"host_band_gap_eV": 1.5, "stable_charges": [1, -1], "further_charges_may_be_stable": true, "transition_levels": [{"charges": "+1/-1", "above_valence_band_eV": 0.55, "below_conduction_band_eV": 0.95}], "formation_energy_with_fermi_level_at_valence_band_top_eV": {"+1": 0.43, "-1": 1.52}, "formation_energy_with_fermi_level_in_mid_gap_eV": 0.77, "growth_for_these_energies": {"favours_the_defect": "most", "chemical_potentials_from_elements_at_0_K_eV": {"Sb": -0.34, "Te": -0.04}, "in_equilibrium_with": ["solid BaTe₂ from the Materials Project", "solid BaSbTe₃ from the Materials Project"]}}, "ground_state": {"method": "r²SCAN+rVV10", "program": "our DFT code", "energy_above_hull_meV_per_atom": 0, "magnetic_order": "none"}, "notes_on_the_results": {"notes": ["Charges from +1 to −1 were calculated, in a supercell of 48 atoms whose images lie 11.3 Å apart. There, at one mean-value k-point, away from Γ, VASP relaxed ten defect structures with PBEsol, and then, with r²SCAN+rVV10, the best at each charge that the defect held. A relaxation stops, often at its first step in the second functional, once it is predicted to gain under 4 meV more in the first or 8 meV in the second, and that gain is counted. One that runs out of steps may have up to 50 meV left. The size correction (after Kumagai and Oba) uses a static permittivity of 20 to 25 by axis. Of two sites it is on the one that is lowest at a charge of −1, by 0.70 eV in PBEsol. Its other charges were started only there, and on another site its levels may differ.", "Aligned by the mean electrostatic potential, HSE06's valence-band top lies 0.26 eV below r²SCAN+rVV10's, and its conduction-band bottom 0.19 eV above r²SCAN+rVV10's, whose gap is 1.05 eV with the supercell's settings. These values leave out spin–orbit coupling, which narrows the ground state's gap by 0.10 eV. Unless it is said below, a deep level stays put while those edges move, so its depth changes by that edge's shift.", "The level (+1/−1) takes more than one electron at once, but there the charge 0 lies 0.03 eV higher with its hole self-trapped (and its self-interaction taken out), so near that a negative U isn't shown.", "At a charge of −1, it has 2 Te at 2.83 Å, where Te had 2 Te at 2.81 Å. At a charge of +1, it has 3 Te at 2.77 to 2.91 Å, where Te had 2 Te at 2.81 Å, and lies 0.8 Å off the site.", "The following capture's numbers are only for information, and aren't settled, since one of its two states is never stable. At a charge of 0 the defect can capture an electron from the conduction-band bottom, which frees 0.98 eV. The atoms then move, by 4.3 amu^½ Å in mass-weighted distance, and give 0.23 eV to phonons, so the emission peaks at 0.75 eV. Of that relaxation, 0.08 eV is the correction for the cell's size, mostly for the ions' polarisation beyond it. The motion and its forces are only those within the cell. By the forces that set off that motion, the phonons' mean energy is 11 meV, and so the Huang–Rhys factor is 20. That makes the band 0.12 eV wide at half its height in the cold, and 0.26 eV at 300 K. The two states' parabolas cross 0.61 eV up, which is the classical barrier to capture without light. Any error in HSE06's gap passes into these energies. This capture is at the level (0/−1), 0.52 eV above the valence-band top and 0.98 eV below the conduction-band bottom. That isn't among the levels above, since the state at a charge of 0 misses being stable by 0.03 eV where it comes nearest. In that state the hole traps itself. 29% of its orbital is on one Sb, with 27% in all on three Te, up to 6.3 Å away. The Sb's 2 bonds to Te, of 2.83 Å, shorten by 0.04 Å. The Sb moves 0.26 Å relative to those neighbours.", "With the Fermi level at the valence-band top, the formation energy is 1.00 eV at a charge of 0. By these runs that charge is never stable."]}, "run_times": {"this_property": ["Our DFT code, r²SCAN single point, 2 runs (8 atoms): 7 s (45 k-points) and 15 s (160 k-points) on 4 vCPUs (AMD EPYC).", "Our DFT code, r²SCAN single point with band energies, 5 runs (8 atoms): from 9 s (45 k-points, bands at 13 k-points) to 17 s (45 k-points, bands at 41 k-points) on 4 vCPUs, summing to 69 s.", "Our DFT code, HSE06 single point with band energies (8 atoms, 54 k-points, bands at 6 k-points): 2.2 min on 16 vCPUs (AMD EPYC).", "Our DFT code, r²SCAN DFPT Γ-point phonons, permittivity and Born charges with their ground state (8 atoms, 80 k-points, further k-points of its own for the field's response): 3.0 min on 4 vCPUs (Intel Xeon 6975P-C).", "pydefect, finite-size charge corrections, 12 runs: 2 to 6 s each on 4 vCPUs (AMD EPYC), summing to 38 s.", "Its runs, timed or not, include those on the perfect crystal, and any on an element, but not those behind its hull of competing phases."]}}